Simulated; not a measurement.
{"formula": "La3Au3Bi4", "space_group": "I-43d", "property": "surface energy and band edges", "of": {"face": "(1 0 0)", "terminations": ["LaAu, with 2 Bi at 0.39 Å beneath it as cut", "2 Bi, with La2Au2 at 0.90 Å beneath it as cut"]}, "method": {"name": "r²SCAN+rVV10 on a slab, with HSE06 for the band edges that are marked so", "program": "dft", "known_error": "In our tests on ten faces, ionisation energies were on average 0.4 eV off in HSE06 and 0.8 in r²SCAN, and up to 1.1 and 1.7 too low (MgO), and seven faces' affinities 0.3 and 0.4 eV off on average, and up to 0.9 and 1.2; the surface energy is untested."}, "notes": ["The band edges given are the crystal's own.", "The surface stress is rough: in our test on one face of a metal, it went from 0.8 to 1.9 N/m with the mesh and the thickness.", "The cut breaks 15.0 La–Bi (3.53 to 3.62 Å), 7.5 La–Au (3.16 Å) and 5.6 Au–Bi (2.91 Å) bonds per nm², for the two new faces together.", "The slab's two sides differ, so its energy and stress are their means, and any pair of numbers is in the order of the terminations.", "The slab is bare and stoichiometric. A learned potential (PET-OMat) chose its cut and starting positions, from which r²SCAN+rVV10 relaxed it, with its middle held. A reconstruction may have been missed.", "The remaining notes are on the crystal's structure and ground state.", "The ground state's band edges weren't searched for again with spin–orbit coupling, so its gap with that may be too wide. The ground state's two gaps alone don't show whether spin–orbit coupling has inverted the bands.", "Without spin–orbit coupling, the gap in r²SCAN+rVV10 of a compound of Pb, Bi or Po can be far wider than the real one, as it is in PbTe and Bi₂Te₃.", "With spin–orbit coupling a gap in r²SCAN+rVV10 is usually too narrow, unless the bands are inverted, so it needn't be nearer the real one than the gap without."], "caution": "Some of these results are doubtful; see the notes after them.", "values": {"mean_surface_energy_J_per_m2": 1.14, "ionisation_energy_eV": [4.21, 4.43], "electron_affinity_eV": [3.62, 3.84], "ionisation_energy_hse06_eV": [4.17, 4.44], "electron_affinity_hse06_eV": [3.4, 3.67], "work_function_eV": [3.65, 3.87], "mean_tensile_surface_stress_averaged_over_directions_N_per_m": 0.5, "outer_atoms_move_out_from_slab_middle_A": [{"La": -0.37, "Au": 0.3}, {"Bi": 0.1}]}, "structure": {"cell": {"a": 10.334}, "sites": [["La", "12a", 0.375, 0, 0.25], ["Au", "12b", 0.875, 0, 0.25], ["Bi", "16c", 0.0874, 0.0874, 0.0874]], "relaxed_in": "r²SCAN+rVV10", "starting_structure": "a calculated one from the Materials Project", "slab": {"atoms": 60, "thickness_A": 15.5, "surface_cell": {"a": 10.33, "b": 10.33, "gamma": 90.0}}}, "ground_state": {"method": "r²SCAN+rVV10", "program": "dft", "energy_above_hull_meV_per_atom": 0, "magnetic_order": "none"}, "notes_on_the_results": {"notes": ["The slab has no gap, because its faces have states of their own or charge passes between them. Moments or a larger reconstruction could open a gap and lower the energy.", "HSE06 was run on a mesh that is coarse for a slab with no gap, so its band edges are less sure.", "The values leave out spin–orbit coupling, which takes the crystal's gap from 0.59 to 0.39 eV, and can move both band edges. If it inverts the bands, the real face may have states that cross the gap.", "Another cut of this face gives 1.13 J/m²."]}, "run_times": {"this_property": ["The learned potential PET-OMat, first guess at the structure, which DFT may not use (20 atoms): 7 s on 4 vCPUs (AMD EPYC).", "The learned potential PET-OMat, screening and relaxations of candidate slabs, 3 runs (at most 128 atoms): from 74 s (1 face) to 2.3 min (7 faces) on 16 vCPUs, summing to 5.5 min.", "r²SCAN+rVV10 single point, 26 runs: from 17 s (40 atoms, 9 k-points, cell with vacuum) to 11 min (100 atoms, 28 k-points, cell with vacuum) on 16 vCPUs, summing to 95 min.", "r²SCAN+rVV10 single point, 3 runs (20 atoms): from 33 s (64 k-points) to 49 s (80 k-points) on 4 vCPUs (AMD EPYC), summing to 2.0 min.", "r²SCAN+rVV10 relaxation in a fixed cell, 15 runs (cell with vacuum): from 52 s (40 atoms, 9 k-points, 7 steps) to 10 min (100 atoms, 15 k-points, 5 steps) on 16 vCPUs, summing to 51 min.", "HSE06 single point with band energies (20 atoms, 3×3×3 k-mesh, bands at 3 k-points): 1.8 min on 16 vCPUs (AMD EPYC).", "r²SCAN+rVV10 single point with band energies, 2 runs (20 atoms, bands at 1 k-point): 11 s (3×3×3 k-mesh) and 32 s (32 k-points) on 4 vCPUs.", "r²SCAN+rVV10 single point with band energies (60 atoms, 49 k-points, bands at 20 k-points, cell with vacuum): 9.7 min on 16 vCPUs (Intel Xeon).", "HSE06 single point, 5 runs (cell with vacuum): from 1.8 min (40 atoms, 4 k-points) to 9.9 min (40 atoms, 9 k-points) on 16 vCPUs, summing to 24 min.", "Together these used 50 vCPU-hours.", "These runs were for 6 cuts of its faces together."]}}